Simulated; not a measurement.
{"formula": "BaHf4(PO4)6", "space_group": "R-3", "property": "band gap under pressure", "method": {"name": "r²SCAN, from cells of slightly less and more volume with the shape and atoms relaxed, at 0 K", "program": "dft", "known_error": "In our tests of r²SCAN on nine mostly stiff crystals without moments, the gap's dE/d ln V was on average 1.0 eV from the measured one and its dE/dP 7 meV per GPa, though a soft crystal's error per GPa can be many times that."}, "notes": ["The slopes leave out spin–orbit coupling, which can change them.", "The remaining notes are on the crystal's structure and ground state.", "The gap in r²SCAN is typically 20 to 30% too narrow, by our tests."], "caution": "Some of these results are doubtful; see the notes after them.", "values": {"gap_slope_with_pressure_meV_per_GPa": null, "gap_slope_with_log_volume_eV": null, "least_direct_gap_slope_with_log_volume_eV": null, "hydrostatic_bulk_modulus_GPa": 59.7}, "structure": {"cell": {"a": 8.625, "c": 24.012}, "sites": [["Ba", "3a", 0, 0, 0], ["Hf", "6c", 0, 0, 0.1508], ["Hf", "6c", 0, 0, 0.3516], ["P", "18f", 0.0037, 0.288, 0.7486], ["O", "18f", -0.0053, 0.8128, 0.9068], ["O", "18f", 0.0223, 0.8194, 0.1982], ["O", "18f", 0.0575, 0.2182, 0.3987], ["O", "18f", 0.0736, 0.2227, 0.7004]], "relaxed_in": "r²SCAN", "starting_structure": "a guess, made by putting other elements into another crystal's structure, and relaxing or resizing it with learned potentials"}, "ground_state": {"method": "r²SCAN", "program": "dft", "energy_above_hull_meV_per_atom": 0, "band_gap_eV": 5.83, "band_gap_with_spin_orbit_eV": 5.8, "magnetic_order": "none"}, "notes_on_the_results": {"notes": ["With 2% less and more volume (steps of 0.02 in ln V), and the shape and atoms relaxed, the pressure changes by +1.07 and −1.32 GPa, which is a bulk modulus of 59.7 GPa. Each 1% of volume changes a by 0.48% and c by 0.03%.", "The r²SCAN gap changes by +96 meV when squeezed and by −121 meV when stretched. Those make no single slope. The squeezed side alone gives a dE/d ln V of −4.81 eV and the stretched side −6.03, and neither counts as a result.", "The least direct gap changes by +86 meV when squeezed and by −134 meV when stretched. Those make no single slope. The squeezed side alone gives a dE/d ln V of −4.29 eV and the stretched side −6.70, and neither counts as a result."]}, "run_times": {"this_property": ["r²SCAN relaxation in a fixed cell, 5 runs (35 atoms, 98 k-points): from 22 s (2 steps) to 42 s (6 steps) on 16 vCPUs (AMD EPYC), summing to 2.8 min.", "r²SCAN single point with band energies, 3 runs (35 atoms, 25 k-points): from 13 s (bands at 30 k-points) to 16 s (bands at 31 k-points) on 16 vCPUs (AMD EPYC), summing to 43 s.", "Together these used 56 vCPU-minutes."]}}